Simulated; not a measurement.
{"formula": "CaGa2Sb2", "space_group": "R-3m", "property": "optical response and colour of a metal", "method": {"name": "r²SCAN+rVV10", "program": "dft", "known_error": "In our tests on 21 metals, its reflectance near 633 nm missed the measured one by 4 percentage points in the median, but by 19 to 28 in copper, TiN and AuAl₂, and in an earlier test by 38 in VN."}, "notes": ["The spectrum is that of independent particles, without local fields or spin–orbit coupling. The free electrons' damping isn't calculated, but taken as 0.1 eV. The transitions between bands are smeared by 0.1 eV, and their lifetimes, which would smooth peaks and dips, are left out.", "A reflectance is a flat surface's at normal incidence, and the colour is that of its mirror reflection in daylight. They and ε are means over polarisations. The film is free-standing and has that mean ε, and the sunlight is AM1.5G. The sphere is far smaller than the wavelength, and a value for a range is a mean over photon energy."], "caution": "Some of these results are doubtful; see the notes after them.", "structure": {"cell": {"a": 4.283, "c": 25.966}, "sites": [["Ca", "3a", 0, 0, 0], ["Ga", "6c", 0, 0, 0.4533], ["Sb", "6c", 0, 0, 0.2545]], "relaxed_in": "r²SCAN+rVV10", "starting_structure": "a calculated one, made by putting other elements into a structure from the Materials Project or the Crystallography Open Database and relaxing it with the learned potential PET-OMat"}, "values": {"unscreened_plasma_energy_of_free_electrons_eV": null, "polarisation_of_plasmon_and_onset": "none, as they are those of the mean ε", "lowest_plasmon_eV": null, "interband_onset_eV": 0.88, "reflectance_percent": {"450 nm": 50, "550 nm": 46, "633 nm": 44, "650 nm": 44}, "permittivity_at_633_nm": {"ε1": 20, "ε2": 9.9}, "interband_ε2": {"0.5 eV": 0.01, "0.75 eV": 0.34, "1 eV": 1.8, "1.25 eV": 2.7, "1.5 eV": 4.2, "2 eV": 10, "3 eV": 19, "5 eV": 9.1}, "colour_CIELAB": {"L*": 74, "a*": -2, "b*": -3, "C*": 4}, "sunlight_absorbed_by_an_opaque_piece_percent": 58, "daylight_through_a_10_nm_film_percent": 25, "width_of_hyperbolic_range_eV": 0.0, "absorption_of_a_small_sphere_in_water_um2_per_um3": {"400 to 700 nm": 6.9, "700 to 1350 nm": 1.1}, "mean_interband_ε2_from_800_to_2500_nm": 1.8}, "ground_state": {"method": "r²SCAN+rVV10", "program": "dft", "energy_above_hull_meV_per_atom": 14, "magnetic_order": "none"}, "notes_on_the_results": {"notes": ["In this method it is a semimetal, whose few free carriers depend on how the Fermi level is smeared. Their plasma energy comes out about 1.0 eV (0.9 across c and 1.2 along c), which is too rough to count as a value, and the plasmon gets none either.", "Up to 8 eV, the mean ε₂ of the transitions between bands has a local peak of 26 at 3.4 eV. It first reaches 1 at 0.88 eV.", "At 633 nm, depending on the polarisation, it reflects 43% across c and 45% along c, a contrast of 2 points.", "The absorption of a small sphere of it in water has no strong, clear peak between 0.5 and 5 eV, but rises to 51 μm² per μm³ by 5 eV. The sphere's plasmon needs ε₁ near −3.5 and a small ε₂.", "From 3.43 eV to 4.11 eV, ε₁ is negative for one polarisation and positive for another. But to count as hyperbolic it has to be larger in size than ε₂ in both, and no such range is 0.05 eV wide. Within that stretch it comes nearest at 3.93 eV, where ε is −5.6 + 19i across c and 4.3 + 15i along c."]}, "run_times": {"this_property": ["r²SCAN+rVV10 single point with independent-particle optics (5 atoms, 400 k-points, 78 bands, k·p interpolation between the k-points): 44 s on 4 vCPUs (AMD EPYC)."]}}